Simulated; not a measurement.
{"formula": "Mn2Rh9Ir", "space_group": "P4/mmm", "property": "plasma frequency and Fermi velocity", "method": {"name": "r²SCAN", "program": "The DFT code and BoltzTraP2 26.3.1", "known_error": "In our tests on 28 metals, its plasma frequencies missed the measured ones by 13% in the median and were mostly too high, most of all in the magnets Fe and FeSn, at 1.7 and 2.6 times the measured."}, "notes": ["BoltzTraP2 interpolated the bands from 767 irreducible k-points. The sums over the Fermi surface are at 300 K, without spin–orbit coupling. The plasma frequency is Drude's, unscreened. All electrons are taken to have one mean free path λ, which isn't calculated. Correlations that make electrons heavier are left out.", "These are the figures of the magnetic order that is given, and can change much with that order.", "The remaining notes are on the crystal's structure and ground state.", "r²SCAN can give a metal moments that are too large, or that the real one lacks, and can choose the wrong order."], "structure": {"cell": {"a": 3.797, "c": 11.456}, "sites": [["Mn", "2g", 0, 0, 0.3352], ["Rh", "1c", 0.5, 0.5, 0], ["Rh", "2e", 0, 0.5, 0.5], ["Rh", "2h", 0.5, 0.5, 0.3332], ["Rh", "4i", 0, 0.5, 0.165], ["Ir", "1a", 0, 0, 0]], "relaxed_in": "r²SCAN", "starting_structure": "a calculated one from the Alexandria database"}, "values": {"plasma_frequency_eV": 4.48, "rms_fermi_velocity_1e5_m_per_s": 3.2, "resistivity_times_mean_free_path_1e-16_ohm_m2": 8.49, "lowest_plasma_frequency_eV": 3.35, "highest_plasma_frequency_eV": 4.95, "resistivity_times_mean_free_path_along_best_axis_1e-16_ohm_m2": 7.01, "resistivity_times_mean_free_path_along_worst_axis_1e-16_ohm_m2": 14.7}, "ground_state": {"method": "r²SCAN", "program": "dft", "energy_above_hull_meV_per_atom": 14, "magnetic_order": "antiferromagnetic"}, "notes_on_the_results": {"notes": ["The plasma frequency is 4.95 eV in the ab plane and 3.35 along c, with a root mean square of 4.48. On their own k-mesh, these sums have 1.04 states per eV and atom at the Fermi level.", "The resistivity times λ is 7.01 × 10⁻¹⁶ Ω m² in the ab plane and 14.7 along c, with a harmonic mean of 8.49."]}, "run_times": {"this_property": ["r²SCAN single point with band energies, 8 runs (12 atoms, 486 k-points, spin-polarised): from 15 s (bands at 56 k-points) to 1.9 min (bands at 320 k-points) on 16 vCPUs, summing to 7.0 min.", "BoltzTraP2, band interpolation and Boltzmann transport, 4 runs (12 atoms, 30 bands): from 5 s (56 irreducible k-points) to 21 s (767 irreducible k-points) on 4 vCPUs (Intel Xeon), summing to 46 s.", "Together these used 1.9 vCPU-hours."]}}